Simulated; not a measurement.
{"formula": "Hf2Rh2Au", "space_group": "P4/mbm", "property": "relaxed structure and formation energy", "method": {"name": "r²SCAN", "program": "dft", "known_error": "On alloys and other crystals with few anions or none in our tests, it missed measured formation enthalpies by 0.05 eV per atom and volumes by 1.5% on average. Its competing phases and elements may have used any of our builds. Put on one zero, their energies agreed within 0.13 meV per atom in nine of ten, but about one magnetic run in fifty ended in another state."}, "notes": ["A learned potential took the relaxation's first steps, and DFT finished it. No distortion of lower symmetry was looked for, except any that an order of spins or orbitals brings, so the crystal may be unstable against one.", "The values with spin–orbit coupling rest on a further run, with no atom moved. All the others leave it out.", "The hull is built from a list of measured and predicted phases of these elements, in the same method. Most of those were relaxed by a learned potential and then loosely by DFT, which in a few left the potential's cell as it was.", "In our tests the cohesive energies of 22 transition metals missed by 0.4 eV per atom on average, and a compound carries its elements' errors in proportion.", "The states at the Fermi level are averaged over about 0.1 eV.", "The formation energy is relative to hcp Hf, fcc Rh and fcc Au.", "Our list of phases has no other structure of this formula, so none was compared."], "values": {"formation_energy_eV_per_atom": -0.779, "energy_above_hull_meV_per_atom": 75, "cohesive_energy_eV_per_atom": 6.19, "band_gap_eV": 0.0, "states_at_fermi_level_per_eV_per_atom": 0.63, "unenhanced_sommerfeld_coefficient_mJ_per_K2_per_mol_of_atoms": 1.48, "density_g_per_cm3": 14.33, "volume_Å3_per_atom": 17.61, "magnetic_order": "none", "formation_energy_with_spin_orbit_eV_per_atom": -0.788, "band_gap_with_spin_orbit_eV": 0.0, "states_at_fermi_level_with_spin_orbit_per_eV_per_atom": 0.64, "dimensions_of_bonding": 3, "is_polar": false, "nearest_neighbours_Å": {"Hf–Rh": 2.64, "Rh–Au": 2.9}, "neighbours": {"Hf": "6 Rh (2 at 2.64 and 4 at 2.75 Å), 3 Hf (2 at 3.17 and 1 at 3.47 Å) and 4 Au at 3.21 Å", "Rh": "6 Hf (2 at 2.64 and 4 at 2.75 Å), 3 Rh (1 at 2.86 and 2 at 3.17 Å) and 2 Au at 2.90 Å", "Au": "4 Rh at 2.90 Å, 2 Au at 3.17 Å and 8 Hf at 3.21 Å"}, "lowest_mixture_of_other_formulas": [{"formula": "Hf2RhAu3", "space_group": "P4mm", "share_of_atoms": 0.4, "formation_energy_eV_per_atom": -0.715, "structure_is_from": "OQMD"}, {"formula": "Hf2Rh3", "space_group": "C2/m", "share_of_atoms": 0.333, "formation_energy_eV_per_atom": -0.948, "structure_is_by_analogy": true}, {"formula": "HfRh", "space_group": "Cmcm", "share_of_atoms": 0.267, "formation_energy_eV_per_atom": -0.946, "structure_is_by_analogy": true}], "energy_above_that_mixture_meV_per_atom": 75}, "structure": {"cell": {"a": 7.455, "c": 3.169}, "sites": [["Hf", "4g", 0.1644, 0.6644, 0], ["Rh", "4h", 0.3645, 0.8645, 0.5], ["Au", "2b", 0, 0, 0.5]], "relaxed_in": "r²SCAN", "before_relaxation": {"source": "a calculated one from the Alexandria database", "space_group": "P4/mbm", "cell": {"a": 7.501, "c": 3.186}, "sites": [["Hf", "4g", 0.1642, 0.6642, 0], ["Rh", "4h", 0.3648, 0.8648, 0.5], ["Au", "2b", 0, 0, 0.5]]}}, "notes_on_the_results": {"notes": ["No lower state came from starting with parallel or opposed spins."]}, "run_times": {"relaxation_and_ground_state": ["The learned potential PET-MAD, first guess at the structure, which DFT may not use (10 atoms): 20 s on 4 vCPUs (AMD EPYC).", "r²SCAN single point, 15 runs: from 13 s (10 atoms, 192 k-points, light settings) to 50 s (10 atoms, 192 k-points, spin-polarised, light settings) on 4 vCPUs (Intel Xeon), summing to 7.5 min.", "r²SCAN single point, 2 runs (20 atoms, 96 k-points, spin-polarised, light settings): 19 to 20 s each on 16 vCPUs (Intel Xeon).", "r²SCAN relaxation (10 atoms, 216 k-points, 6 steps): 34 s on 4 vCPUs (Intel Xeon).", "r²SCAN relaxation (10 atoms, 500 k-points, 4 steps): 15 s on 16 vCPUs (Intel Xeon).", "r²SCAN single point with band energies (10 atoms, 252 k-points, bands at 148 k-points): 18 s on 16 vCPUs (Intel Xeon).", "r²SCAN single point with density of states (10 atoms, 108 k-points, 864-point k-mesh for the density of states): 22 s on 4 vCPUs (Intel Xeon).", "r²SCAN+SOC single point with density of states (10 atoms, 108 k-points, 864-point k-mesh for the density of states): 58 s on 16 vCPUs (Intel Xeon).", "Together these used 70 vCPU-minutes."]}}